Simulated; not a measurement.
{"formula": "Li5ScCl8", "space_group": "Cmmm", "property": "spin–orbit splittings at the band edges", "method": {"name": "r²SCAN with spin–orbit coupling", "program": "dft", "known_error": "In our tests on 11 semiconductors with no atom heavier than tellurium, r²SCAN's split-off energies were typically 5% under the measured ones (in Carrier and Wei, arXiv:cond-mat/0403409), while its gaps are usually too narrow, and its spin splittings have had only one test against measurement (Sakano et al., arXiv:1205.3005)."}, "notes": ["The bands, and so the gap, were made self-consistent with spin–orbit coupling, with no atom moved.", "The crystal has an inversion, which with time reversal keeps every level twofold, so no band's spins are split.", "Coordinates of k are in the reciprocal axes of the conventional cell.", "The remaining notes are on the crystal's structure and ground state.", "The gap of a halide in r²SCAN is typically 25 to 35% too narrow, by our tests."], "structure": {"cell": {"a": 7.289, "b": 10.329, "c": 7.33}, "sites": [["Li", "2a", 0, 0, 0], ["Li", "8m", 0.25, 0.25, 0.2286], ["Sc", "2d", 0, 0, 0.5], ["Cl", "4i", 0, 0.2434, 0], ["Cl", "4j", 0, 0.2415, 0.5], ["Cl", "8o", 0.2382, 0, 0.2576]], "relaxed_in": "r²SCAN", "starting_structure": "a calculated one, made by putting other elements into a structure from the Materials Project or the Crystallography Open Database and relaxing it with the learned potential PET-OMat"}, "values": {"r²SCAN_gap_without_the_coupling_eV": 4.4, "r²SCAN_gap_with_the_coupling_eV": 4.37, "valence_top_at": "Γ", "conduction_bottom_at": "zone-boundary point k = (0, 1, 0.5)", "valence_spin_splitting_meV": 0, "valence_spin_splitting_coefficient_α_eV_Å": 0, "conduction_spin_splitting_meV": 0, "conduction_spin_splitting_coefficient_α_eV_Å": 0}, "ground_state": {"method": "r²SCAN", "program": "dft", "energy_above_hull_meV_per_atom": 3, "magnetic_order": "none"}, "notes_on_the_results": {"notes": ["Without the coupling, the conduction edge at the zone-boundary point k = (0, 1, 0.5) has three levels within 227 meV. With it, the second pair of levels there lies 138 meV higher than the first, and the third 229 meV higher. The closest fit to one threefold level has a split-off energy of 24 meV. That doesn't count as a value, since unrelated levels can fit so small an energy by chance.", "Without the coupling, the valence edge isn't a threefold level that lies clear of the other bands, so it gets no split-off energy."]}, "run_times": {"this_property": ["r²SCAN+SOC single point with band energies (14 atoms, 48 k-points, with a search for the band edges over many further k-points): 10 s on 16 vCPUs (Intel Xeon)."]}}